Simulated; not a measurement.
{"fragment": "Al(N(CH3)2)3", "formula": "AlC6H18N3", "covered_by": "acac*, 4 in the cell, or 2.0 a nm²", "abbreviations": {"acac": "acetylacetonate, C5H7O2"}, "face": "Al₃Sc(111)", "about": "Part of a network of reactions for the thermal atomic layer deposition of Al3Sc on itself. The slab was cut from the crystal at rev-vdW-DF2's lattice (a = 4.094 Å), and is 7.3 Å thick, with its lowest 50% of atoms held and Al and Sc outermost. In rev-vdW-DF2 it had the lowest surface energy of 9 endings of 5 low-index faces that aren't polar, each in its smallest cell, at chemical potentials midway between those of the film's equilibria with its two neighbouring solids. In rev-vdW-DF2's tests of this slab with Cl, CO and an adatom, a finer k-mesh than the energies' moved an energy of adsorption by up to 0.03 eV (2.3%), a wider cell (where the site was the same) by 0.04 eV (2.8%), and more held layers by 0.11 eV (7.6%), where the percentages are of those energies' mean size.", "method": "Plane-wave PAW DFT in our DFT code. rev-vdW-DF2 made the structures and vibrations, from starts that learned potentials proposed, and r²SCAN+rVV10, optB88-vdW and RPBE are single points on those structures. optB88-vdW is close kin to rev-vdW-DF2, so their agreement shows little. RPBE has no dispersion, so it binds large fragments too weakly, to the slab and to each other. A star marks what is adsorbed. Energies are electronic, with no zero-point energy unless they say so. PET-MAD ran with D3 dispersion. The slab is Al84Sc28, with its lowest 56 atoms held, in a cell of 2.03 nm² by 27.5 Å, with a dipole correction. Its k-mesh is 2×2 shifted for structures and 2×2 shifted for energies, which are extrapolated from a Gaussian smearing of 0.2 eV. Each energy had a search for lower electronic states. rev-vdW-DF2's also tested for a magnet, and the other methods have spin only where it found one. In a bond or a structure the slab's atoms are marked (s) and the layer's (l), and z is from the slab's highest atom under the layer alone. Atoms count as bonded within 1.22 times the sum of their covalent radii plus 0.1 Å, and hollows of different stacking aren't told apart. Wavenumbers are with the slab held still, so by the reduced mass the stretch of a bond to one of its atoms is too low, by up to about half where that atom is much the lighter. The layer is held still too, so the stretch of a heavy atom's bond to one of its light atoms can be several times too low. The layer's copies are spectators, and whatever the equation names is added to them. Every structure has that same count, which stay whole on the slab but are arranged anew, and its energy is taken against the layer alone, as its own search arranged it, which needn't be the lowest way. What is added can squeeze the spectators into the rest of a small cell, which can cost more than on a wide face at this coverage. Only a metal atom that is added, bare or in a complex, may bond to spectators, and not if one of its ligands is their like. Any other bond to one counts as another species, and so as another step. Whether such a layer would form, or last at a process's temperature, isn't tested here.", "the_layer_alone_in_rev-vdW-DF2": {"copies_by_their_bonds": {"C to 1 Al; O to 1 Al and 1 Sc (×2)": 2, "C to 1 Al; O to 1 Al and 1 Sc; O to 2 Al and 1 Sc": 1, "O to 1 Al and 1 Sc; O to 1 Sc": 1}}, "known_errors": ["Against 9 binding energies of H, O and small molecules on Ru, Rh and Ir, derived from measurements, the mean absolute error was 0.33 eV (29% of the mean size) in rev-vdW-DF2, 0.49 (43%) in r²SCAN+rVV10, 0.33 (29%) in optB88-vdW and 0.29 (25%) in RPBE. In rev-vdW-DF2, all of them were too strong. RPBE's error is mostly that of NH₃ and two alkanes, which it binds too weakly or not at all. In rev-vdW-DF2, 7 differences between them of over 0.2 eV (0.61 on average) were 25% off, and 100% had the right sign. So rev-vdW-DF2 missed our pass mark (0.2 eV and 25%, with differences under 50% off and 85% right in sign). Trends between faces are barely tested. No measured case had a halogen, a precursor or a large ligand, or was on Mo or a compound.", "In all 26 whole reactions that were checked against tabulated enthalpies (of metal halides, carbonyls and RuO₄), all four methods put the way from the gaseous precursor to the film too far uphill, by a mean 1.6 to 1.9 eV a molecule (47% to 57% of the mean size). Their spread doesn't show this error, and how it's shared among the steps is unknown.", "That check is of clean faces. Among spectators only two values were checked, water's binding among O on Ru and CO's barrier to burning among O on Rh (with 0.44 of a layer, against the measured 0.5), and the mean absolute error was 0.18 eV (20% of the mean size) in rev-vdW-DF2, 0.33 (37%) in r²SCAN+rVV10, 0.18 (21%) in optB88-vdW and 0.27 (30%) in RPBE. These are too few for a pass.", "A lower arrangement may exist. A fragment that is no step's reactant has seldom had such a start.", "Of 161 random states and tops on covered faces, a search twice as long from another seed found one lower by over 0.1 eV for 29 (18%), by 1.12 eV at most, and only a higher one for 25. It found one for 1 of the 2 that had none.", "In 14 random cases with no spin in the narrower cells, VASP's r²SCAN+rVV10 gave the saddles' heights over their two ends within 0.008 eV of this program's on average (1.0% of their mean size), and 0.04 eV at worst."], "search": "The learned potential PET-MAD relaxed 56 starts, and then 32 changes to the lowest. The starts brought the free molecule down onto the layer or into a hole in it, or took its poses from the clean face, so a lower form may lie behind a barrier. Some were set aside, as a spectator broke up (1 start). Another learned potential relaxed the lowest again. DFT relaxed 4 of the proposed structures.", "reaction": "Al(N(CH3)2)3(g) → Al(N(CH3)2)3*", "its_energy_eV": {"covered": {"rev-vdW-DF2": -1.67, "r²SCAN+rVV10": -1.61, "optB88-vdW": -1.96, "RPBE": 0.42, "range": "2.38 eV, 168% of their mean size (0.35 eV without RPBE)", "signs": "differ, but only by RPBE's"}, "clean": {"rev-vdW-DF2": -2.03, "r²SCAN+rVV10": -2.13, "optB88-vdW": -2.14, "RPBE": -0.32}}, "rise_from_the_clean_face_eV": {"rev-vdW-DF2": 0.37, "r²SCAN+rVV10": 0.52, "optB88-vdW": 0.17, "RPBE": 0.74, "range": "0.57 eV, 127% of their mean size (0.35 eV without RPBE)", "signs": "agree"}, "entrance": {"about": "A rough estimate of what it costs to get through the layer. PET-MAD pressed the molecule through the layer onto the slab and lifted it off in several ways, and DFT relaxed only the highest point of the lowest one or two, with the height of its centre held and springs that keep its bonds from stretching far, which can raise it. A point whose layer then moved by over 0.8 Å is passed over, so the easiest way in may be lower. It lay 2.0 Å from the slab. That is no saddle, it includes any rearranging of the layer, and the factor has no entropy. In rev-vdW-DF2 it takes 2.2 eV/Å to hold it there, so it's on a steep slope, and the top lies elsewhere. The layer moved by up to 0.6 Å in that relaxation, so a point further in may lie higher.", "above_the_free_molecule_eV": {"rev-vdW-DF2": 0.18, "r²SCAN+rVV10": -0.08, "optB88-vdW": 0.04, "RPBE": 3.8, "range": "3.88 eV, 379% of their mean size (0.26 eV without RPBE)", "signs": "differ"}, "°C": [200, 300, 400], "log10_Boltzmann_factor": {"rev-vdW-DF2": [-2.0, -1.6, -1.4], "r²SCAN+rVV10": [0.0, 0.0, 0.0], "optB88-vdW": [-0.5, -0.4, -0.3], "RPBE": [-40.5, -33.4, -28.5], "range": [40.5, 33.4, 28.5], "range_without_RPBE": [2.0, 1.6, 1.4]}}, "in_rev-vdW-DF2": {"bonded": "Al to 2 Al and 1 Sc; N to 1 Sc; N to 1 Al", "bonded_on_the_clean_face": "Al to 2 Al and 1 Sc; N to 1 Sc; N to 1 Al", "bonds_to_the_slab_Å": {"Al1–Al(s)": [2.7, 2.92], "Al1–Sc(s)": [2.98], "N6–Sc(s)": [2.41], "N24–Al(s)": [2.07]}, "own_bonds_Å": {"Al1–N6": 1.9, "C2–N6": 1.47, "N6–C7": 1.47, "Al1–N15": 1.82, "C11–N15": 1.45, "N15–C16": 1.44, "Al1–N24": 1.96, "C20–N24": 1.49, "N24–C25": 1.48}, "bader_charge_e": "not given, as its basins were doubtful", "work_function_eV": {"the_layer_alone": 3.3, "with_it": 3.13}, "to_the_nearest_spectators_Å": ["H8–H(l) 2.23", "H18–H(l) 2.37", "H22–O(l) 2.43"], "structure_Å": "Al1 0.00 0.00 2.16; C2 -1.69 2.15 2.70; H3 -2.41 1.38 2.37; H4 -1.69 2.16 3.81; H5 -2.06 3.13 2.35; N6 -0.34 1.87 2.18; C7 0.57 2.85 2.80; H8 0.24 3.87 2.55; H9 1.59 2.74 2.41; H10 0.59 2.75 3.91; C11 -0.80 -0.34 4.86; H12 -0.19 -1.02 5.50; H13 -1.78 -0.23 5.36; H14 -0.31 0.65 4.89; N15 -0.92 -0.82 3.51; C16 -1.50 -2.14 3.47; H17 -2.50 -2.16 3.96; H18 -0.87 -2.90 3.99; H19 -1.64 -2.48 2.43; C20 1.99 -1.78 2.81; H21 1.25 -2.43 2.33; H22 2.98 -2.23 2.64; H23 1.78 -1.77 3.90; N24 1.92 -0.40 2.27; C25 2.87 0.44 3.03; H26 3.85 -0.06 3.08; H27 3.02 1.41 2.55; H28 2.52 0.60 4.07; Sc(s) -0.10 1.79 -0.22; Al(s) -0.60 -1.03 -0.26; Al(s) 2.19 -0.17 0.23; H(l) 1.72 5.53 2.46; H(l) -1.29 -5.17 3.46; O(l) 4.26 -3.57 1.06"}, "run_times": ["a search for a fragment's layers with the learned potential PET-MAD (252 atoms): 11,792 s on 16 vCPUs (AMD EPYC).", "anneals by molecular dynamics, and relaxations with a learned potential, and not DFT (168 atoms): 100 s on one shared H100.", "relaxations with a learned potential, and not DFT, 2 runs (168 to 196 atoms): 2 s each on one shared H100.", "rev-vdW-DF2 relaxation of a slab in our DFT code, 9 runs (168 to 196 atoms): 286 to 963 s each on 16 vCPUs (AMD EPYC, Intel Xeon).", "rev-vdW-DF2 single point on a slab in our DFT code, with a search for lower electronic states, 4 runs (168 to 196 atoms): 50 to 348 s each on 16 vCPUs (AMD EPYC).", "a search for a fragment's poses with the learned potential PET-MAD (140 atoms): 1,860 s on 16 vCPUs (Intel Xeon).", "a search for a fragment's poses among spectators with the learned potential PET-MAD (196 atoms): 3,311 s on 16 vCPUs (Intel Xeon).", "r²SCAN+rVV10 single point on a slab in our DFT code, with a search for lower electronic states, 3 runs (168 to 196 atoms): 139 to 171 s each on 16 vCPUs (AMD EPYC).", "optB88-vdW single point on a slab in our DFT code, with a search for lower electronic states, 3 runs (168 to 196 atoms): 49 to 137 s each on 16 vCPUs (AMD EPYC, Intel Xeon).", "RPBE single point on a slab in our DFT code, with a search for lower electronic states, 3 runs (168 to 196 atoms): 32 to 67 s each on 16 vCPUs (AMD EPYC, Intel Xeon).", "rev-vdW-DF2 force constants of an adsorbate by finite differences in our DFT code, 5 runs (196 atoms): 954 to 3,693 s each on 16 vCPUs (AMD EPYC, Intel Xeon).", "rev-vdW-DF2 relaxation with a molecule's height held in our DFT code, with the learned potential PET-MAD choosing the steps (196 atoms): 345 s on 16 vCPUs (Intel Xeon)."]}